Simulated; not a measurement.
{"formula": "TlAgTcCl6", "space_group": "P-31c", "property": "Bader charges", "method": {"name": "r²SCAN+rVV10, with Bader's analysis of the density", "program": "our DFT code", "known_error": "In our tests on over 100 crystals, our DFT code's and VASP's mean charges of an element differed by 0.01 e in the median, and by about 0.3 e at most, in perchlorates, where our DFT code's match a calculation with all the electrons."}, "notes": ["A Bader charge is not an oxidation state: in a salt it's usually smaller, and in an alloy it also counts how the atoms share the space.", "Our own script averages the atoms' charges, and gives any maximum of the density on a bond between two like atoms of a non-metal or metalloid to those atoms.", "The values leave out spin–orbit coupling.", "The remaining notes are on the crystal's structure and ground state.", "Without a U, the gap in r²SCAN+rVV10 of a compound with moments on an open d shell can be several times too narrow.", "r²SCAN+rVV10 can choose the wrong magnetic order, or give one to a crystal that really has none."], "values": {"mean_charges_e": {"Tl": 0.8, "Ag": 0.65, "Tc": 1.72, "Cl": -0.53}, "mean_basin_volumes_Å3": {"Tl": 31.5, "Ag": 20.0, "Tc": 12.5, "Cl": 30.3}}, "structure": {"cell": {"a": 6.785, "c": 12.601}, "sites": [["Tl", "2b", 0, 0, 0], ["Ag", "2c", "1/3", "2/3", 0.25], ["Tc", "2d", "2/3", "1/3", 0.25], ["Cl", "12i", 0.0406, 0.3934, 0.641]], "relaxed_in": "r²SCAN+rVV10", "starting_structure": "a calculated one from the Alexandria database"}, "ground_state": {"method": "r²SCAN+rVV10", "program": "our DFT code", "energy_above_hull_meV_per_atom": 65, "magnetic_order": "antiferromagnetic"}, "notes_on_the_results": {"notes": ["The basins leave out 2% of the cell, where the density is under 0.001 electrons per bohr³."]}, "run_times": {"this_property": ["Our DFT code, r²SCAN+rVV10 single point with Bader charges (36 atoms, 54 k-points, spin-polarised): 2.8 min on 16 vCPUs (Intel Xeon)."]}}